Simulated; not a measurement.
{"formula": "MgSiO3", "space_group": "Pnma", "property": "surface energy and band edges", "of": {"face": "(1 2 0)", "termination": "O, with O at 0.27 Å and MgO at 0.41 Å beneath it as cut"}, "method": {"name": "r²SCAN on a slab, with HSE06 for the band edges that are marked so", "program": "dft", "known_error": "In our tests on ten faces, ionisation energies were on average 0.4 eV off in HSE06 and 0.8 in r²SCAN, and up to 1.1 and 1.7 too low (MgO), and seven faces' affinities 0.3 and 0.4 eV off on average, and up to 0.9 and 1.2; the surface energy is untested."}, "notes": ["The band edges are the crystal's own, and leave out the face's states in the gap.", "The cut breaks 20.9 Mg–O (2.06 to 2.43 Å) and 13.9 Si–O (1.78 to 1.80 Å) bonds per nm², for the two new faces together.", "The slab is bare and stoichiometric. A learned potential (PET-OMat) chose its cut and starting positions, from which r²SCAN relaxed it, with its middle held. A reconstruction may have been missed.", "The remaining notes are on the crystal's structure and ground state.", "The measured crystal that matches it was made under high pressure, and may be only metastable at normal pressure.", "A real form can lie above another if it is made at high pressure or temperature. DFT can also misrank two forms, as r²SCAN puts rutile above anatase, and hcp Co above bcc.", "The gap in r²SCAN is typically 20 to 30% too narrow, by our tests."], "caution": "Some of these results are doubtful; see the notes after them.", "values": {"surface_energy_J_per_m2": 1.17, "ionisation_energy_eV": 7.38, "electron_affinity_eV": 0.5, "ionisation_energy_hse06_eV": 8.21, "electron_affinity_hse06_eV": 0.26, "gap_at_face_eV": 5.24, "filled_surface_states_above_valence_top_eV": 0.21, "empty_surface_states_below_conduction_bottom_eV": 1.43, "tensile_surface_stress_averaged_over_directions_N_per_m": 0.8, "outer_atoms_move_out_from_slab_middle_A": {"O": 0.34}}, "structure": {"cell": {"a": 4.933, "b": 6.899, "c": 4.774}, "sites": [["Mg", "4c", 0.0576, 0.25, 0.4849], ["Si", "4a", 0, 0, 0], ["O", "4c", 0.466, 0.25, 0.6034], ["O", "8d", 0.2015, 0.5534, 0.6965]], "relaxed_in": "r²SCAN", "starting_structure": "a measured one from the Crystallography Open Database", "slab": {"atoms": 120, "thickness_A": 17.0, "surface_cell": {"a": 4.77, "b": 12.04, "gamma": 90.0}}}, "ground_state": {"method": "r²SCAN", "program": "dft", "energy_above_hull_meV_per_atom": 201, "magnetic_order": "none"}, "notes_on_the_results": {"notes": ["Relaxing forms new Mg–O bonds of 2.01 Å in place of severed ones.", "It moves Mg atoms by up to 1.1 Å, so the values are of a face that has rearranged, and may no longer end as it was cut.", "The gap is wider than any in our tests, so the band edges may be off by more than in those.", "The remaining notes are on the crystal's structure and ground state.", "The crystal lies 201 meV per atom above another structure of this formula, a measured one (COD 1548551) in space group P2_1/c."]}, "run_times": {"this_property": ["The learned potential PET-OMat, first guess at the structure, which DFT may not use (20 atoms): 9 s on 4 vCPUs (Intel Xeon).", "The learned potential PET-OMat, screening and relaxations of candidate slabs, 4 runs: from 2.2 min (at most 128 atoms, 1 face) to 15 min (at most 128 atoms, 12 faces) on 16 vCPUs (AMD EPYC), summing to 22 min.", "r²SCAN relaxation in a fixed cell (60 atoms, 12 k-points, cell with vacuum, 7 steps): 70 s on 4 vCPUs (AMD EPYC 9R45).", "r²SCAN single point (60 atoms, 15 k-points, cell with vacuum): 19 s on 16 vCPUs (AMD EPYC).", "r²SCAN single point, 2 runs (20 atoms, 90 k-points): 4 to 19 s each on 4 vCPUs (AMD EPYC).", "r²SCAN relaxation in a fixed cell, 5 runs (cell with vacuum): from 13 s (40 atoms, 16 k-points, 5 steps) to 71 s (120 atoms, 8 k-points, 8 steps) on 16 vCPUs (AMD EPYC), summing to 3.3 min.", "r²SCAN single point, 6 runs (cell with vacuum): from 13 s (40 atoms, 25 k-points) to 52 s (120 atoms, 10 k-points) on 16 vCPUs, summing to 2.7 min.", "r²SCAN single point, 4 runs: from 7 s (20 atoms, 100 k-points) to 35 s (80 atoms, 3 k-points, cell with vacuum) on 4 vCPUs (AMD EPYC), summing to 92 s.", "r²SCAN single point with band energies, 3 runs (cell with vacuum): from 40 s (60 atoms, 25 k-points, bands at 28 k-points) to 1.7 min (120 atoms, 10 k-points, bands at 18 k-points) on 16 vCPUs (AMD EPYC), summing to 3.6 min.", "r²SCAN single point with band energies, 2 runs (20 atoms, bands at 1 k-point): 7 s (32 k-points) and 7 s (54 k-points) on 4 vCPUs (AMD EPYC).", "HSE06 single point with band energies (20 atoms, 32 k-points, bands at 1 k-point): 11 s on 16 vCPUs (AMD EPYC).", "HSE06 single point, 3 runs (cell with vacuum): from 31 s (40 atoms, 9 k-points) to 1.9 min (80 atoms, 3 k-points) on 16 vCPUs, summing to 3.3 min.", "Together these used 9.5 vCPU-hours.", "These runs were for 3 cuts of its faces together."]}}